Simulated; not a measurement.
{"formula": "PbMgSn2Cl8", "space_group": "P2/m", "property": "effective masses", "method": {"name": "r²SCAN+rVV10 without spin–orbit coupling or phonons, as the bare bands' conductivity masses, averaged over each edge's carriers at 300 K", "program": "The DFT code and BoltzTraP2 26.3.1", "known_error": "Without spin–orbit coupling, masses in compounds of Tl, Pb, Bi, Po or At can be far off, and in our tests on two lead chalcogenides were about four times the measured ones or more."}, "notes": ["A carrier's mass is the harmonic mean over directions.", "The distance to the next band is the least at one k-point, among the states within 0.1 eV of the edge.", "Spin–orbit coupling on its heavy atoms can change the masses markedly.", "Coordinates of k are in the reciprocal axes of the conventional cell.", "The remaining notes are on the crystal's structure and ground state.", "Without spin–orbit coupling, the gap in r²SCAN+rVV10 of a halide of Tl or Pb is typically about 10% too narrow.", "With spin–orbit coupling a gap in r²SCAN+rVV10 is usually too narrow, so it needn't be nearer the real one than the gap without."], "caution": "Some of these results are doubtful; see the notes after them.", "structure": {"cell": {"a": 6.255, "b": 8.284, "c": 6.499, "beta": 90.34}, "sites": [["Pb", "1a", 0, 0, 0], ["Mg", "1b", 0, 0.5, 0], ["Sn", "2l", 0.5, 0.2644, 0.5], ["Cl", "2m", 0.2564, 0, 0.6369], ["Cl", "2n", 0.2241, 0.5, 0.6775], ["Cl", "4o", 0.2354, 0.279, 0.1436]], "relaxed_in": "r²SCAN+rVV10", "starting_structure": "a calculated one from the Alexandria database"}, "values": {"electron_mass_mₑ": 1.0, "electron_masses_by_direction_mₑ": {"at 11° from c": 0.84, "along b": 0.87, "at 11° from the normal to the bc plane": 1.6}, "electron_density_of_states_mass_mₑ": 2.6, "effective_density_of_conduction_states_at_300_K_per_cm3": 1e+20, "conduction_bottom_at": "near k = (0.08, 0, −0.48)", "distance_to_the_next_conduction_band_eV": 0.07, "hole_mass_mₑ": 1.0, "hole_masses_by_direction_mₑ": {"at 19° from [101]": 0.47, "at 21° from [10−1]": 2.5, "along b": 2.8}, "hole_density_of_states_mass_mₑ": 1.4, "effective_density_of_valence_states_at_300_K_per_cm3": 4.1e+19, "valence_top_at": "zone-boundary point k = (0.5, 0, 0)", "distance_to_the_next_valence_band_eV": 0.34}, "ground_state": {"method": "r²SCAN+rVV10", "program": "dft", "energy_above_hull_meV_per_atom": 77, "magnetic_order": "none"}, "notes_on_the_results": {"notes": ["HSE06 puts the conduction bottom near k = (0.19, 0.5, 0.24), so the electrons' masses may differ from these."]}, "run_times": {"this_property": ["r²SCAN+rVV10 single point with band energies, 6 runs (12 atoms, 36 k-points): from 6 s (bands at 53 k-points) to 20 s (bands at 320 k-points) on 16 vCPUs (Intel Xeon), summing to 84 s.", "r²SCAN+rVV10 single point with band energies (12 atoms, 36 k-points, bands at 1 k-point): 8 s on 4 vCPUs (AMD EPYC).", "BoltzTraP2, band interpolation and Boltzmann transport (12 atoms, 5 bands, 698 irreducible k-points): 21 s on 4 vCPUs (Intel Xeon).", "Together these used 24 vCPU-minutes."]}}